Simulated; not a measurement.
{"formula": "MoO3", "space_group": "Pnma", "property": "the optical frequencies, with the atoms that move in each", "method": {"name": "lattice dynamics at Γ, starting from the crystal as relaxed in optB86b-vdW", "program": "VASP 6.6.1", "run_in": "optB86b-vdW", "as_run": ["VASP calculated the vibrations at Γ from displacements in optB86b-vdW, for the relaxed crystal."], "in_general": "The harmonic frequencies at the zone centre of the primitive cell are calculated in the ground state's own method and magnetic order, for a metal or an insulator. They leave out the longitudinal shift, anharmonicity and the rest of the zone, so they can't show that a crystal is stable. Against 15 or more crystals' measurements, r²SCAN's and HSE06's highest frequency was typically 2 or 3% off, more if soft. Our DFT code gives the force constants, or VASP the forces on displaced atoms, from which our own scripts take them. The scripts impose the crystal's symmetry and the acoustic sum rule, and find the modes."}, "notes": ["VASP calculated the vibrations at Γ from displacements in optB86b-vdW, for the relaxed crystal."], "values": {"lowest_optical_vibration_at_Γ_in_cm⁻¹": 42, "highest_vibration_at_Γ_without_the_longitudinal_shift_in_cm⁻¹": 1019}, "structure": {"cell": {"a": 14.132, "b": 3.699, "c": 3.909}, "sites": [["Mo", "4c", 0.1029, 0.25, 0.0731], ["O", "4c", 0.087, 0.25, 0.5198], ["O", "4c", 0.2214, 0.25, 0.0323], ["O", "4c", 0.4348, 0.25, 0.499]], "relaxed_in": "optB86b-vdW", "starting_structure": "a measured one from the Crystallography Open Database"}, "notes_on_the_results": {"notes": ["Optical vibrations at Γ in cm⁻¹, each with the element that has the largest share of its kinetic energy: 42 (66% Mo), 49 (70% Mo), 54 (70% Mo), 75 (71% Mo), 92 (77% Mo), 101 (74% Mo), 118 (86% Mo), 137 (70% Mo), 141 (70% Mo), 181 (100% O), 195 (90% O), 214 (88% O), 216 (96% O), 229 (98% O), 236 (99% O), 246 (70% O), 248 (99% O), 261 (98% O), 265 (85% O), 274 (85% O), 280 (88% O), 321 (85% O), 321 (84% O), 324 (90% O), 330 (82% O), 339 (94% O), 347 (92% O), 351 (97% O), 354 (92% O), 408 (81% O), 444 (90% O), 446 (90% O), 460 (84% O), 522 (97% O), 523 (97% O), 625 (98% O), 625 (98% O), 746 (91% O), 749 (91% O), 751 (91% O), 752 (91% O), 971 (88% O), 1011 (85% O), 1014 (85% O), 1019 (85% O). In a polar crystal these are the transverse frequencies.", "Each element's frequency in cm⁻¹, if one of its atoms moved in every primitive cell, all in step, with the other atoms held, as a root mean square over sites and directions: Mo 307 and O 498. That leaves out the forces between an atom and its own copies, the nearest 3.7 Å away, so an atom that moved alone could be far faster. The root mean square of all the frequencies at Γ, with the three acoustic ones as zero, is 458 cm⁻¹."]}, "run_times": {"this_calculation": ["VASP, optB86b-vdW forces in one displaced cell for Γ phonons, 16 runs (16 atoms, 72 k-points): 2.4 to 5.4 min each on 16 vCPUs, summing to 53 min."]}}